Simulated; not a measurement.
{"formula": "RhPt6Sn", "space_group": "P4/mmm", "property": "Mössbauer parameters", "of": {"nucleus": "119Sn"}, "method": {"name": "r²SCAN", "program": "dft", "known_error": "In our tests its isomer shifts missed 27 measured ones by 0.12 mm/s on average, and its splittings were typically a quarter off, and too large for tin(II)."}, "notes": ["The parameters are for atoms at rest. Velocities are for the γ ray of 23.87 keV. The splitting has the sign of eQVzz, for the excited level's tabulated quadrupole moment Q of −132 mb (Stone, IAEA, INDC(NDS)-0833, 2021).", "The hyperfine field rests on the calculated magnetic order, leaves out its orbital and dipolar parts, and isn't given as a value. At Sb in Pd₂MnSb it was 15% too large (Phys. Rev. C 13, OSTI 7362589).", "The isomer shift is against CaSnO₃ or SnO₂, from the density at the nucleus by a straight line that is fitted to the measured shifts of 27 sites. How well it ranks similar crystals hasn't been tested.", "Spin–orbit coupling is left out, which can move the gradients at and beside Pt and Sn. In our tests it moved some heavy elements' by next to nothing, and Bi's in Bi₂Se₃ by over half.", "The gradients are those of the magnetic state, whose order, uneven filling of the orbitals or slight distortion can give a site a gradient or an asymmetry that the structure's symmetry forbids.", "The remaining notes are on the crystal's structure and ground state.", "The magnetic orders were compared without spin–orbit coupling, which is strong on Rh, and can change which is lowest.", "r²SCAN can give a metal moments that are too large, or that the real one lacks, and can choose the wrong order."], "structure": {"cell": {"a": 3.974, "c": 7.939}, "sites": [["Rh", "1a", 0, 0, 0], ["Pt", "1c", 0.5, 0.5, 0], ["Pt", "1d", 0.5, 0.5, 0.5], ["Pt", "4i", 0, 0.5, 0.2436], ["Sn", "1b", 0, 0, 0.5]], "relaxed_in": "r²SCAN", "starting_structure": "a calculated one from the Alexandria database"}, "values": {"sites": {"Sn": {"isomer_shift_mm_per_s": 1.19, "quadrupole_splitting_mm_per_s": 0.11, "Vzz_1e21_V_per_m2": -1.32, "asymmetry": 0, "Vzz_axis": "along c", "contact_hyperfine_field_T": null}}}, "ground_state": {"method": "r²SCAN", "program": "dft", "energy_above_hull_meV_per_atom": 51, "magnetic_order": "antiferromagnetic"}, "notes_on_the_results": {"notes": ["At Sn, a coarser mesh of k-points changes the quadrupole splitting by 0.01 mm/s.", "At Sn the calculation gives a contact hyperfine field of zero.", "By Löwdin's projections, Sn's valence shell holds 1.37 s and 2.68 p electrons, of which the p orbital along the axis of Vzz holds 0.92 electrons, and the two across it 0.88 each on average. These counts move charge from anions to cations, so they compare only between sites with like neighbours, and to about 0.03 electron. In our tests an imbalance of under 0.2 electron followed the gradient poorly. In a few test crystals an s electron was worth about +3.6 mm/s of shift, and a p electron −0.4."]}, "run_times": {"this_property": ["r²SCAN single point with electric field gradients, 2 runs (16 atoms, spin-polarised): 33 s (392 k-points) and 46 s (768 k-points) on 16 vCPUs (AMD EPYC).", "r²SCAN single point (16 atoms, 392 k-points, spin-polarised): 37 s on 16 vCPUs (AMD EPYC).", "Together these used 31 vCPU-minutes."]}}